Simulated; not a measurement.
{"formula": "BaSrHg2Pb2", "space_group": "P3m1", "property": "band gap", "method": {"name": "HSE06, without phonons or spin–orbit coupling, but for the values that name the coupling", "program": "dft", "known_error": "In our tests HSE06 closed several narrow gaps, of up to 0.3 eV, and an optical one of 0.75 eV. A zero can also be false where the real crystal has a lower symmetry."}, "values": {"band_gap_eV": 0.0, "band_gap_with_spin_orbit_eV": 0.0}, "structure": {"cell": {"a": 5.1, "c": 8.593}, "sites": [["Ba", "1a", 0, 0, 0], ["Sr", "1a", 0, 0, 0.4949], ["Hg", "1b", "1/3", "2/3", 0.3092], ["Hg", "1c", "2/3", "1/3", 0.7765], ["Pb", "1b", "1/3", "2/3", 0.7044], ["Pb", "1c", "2/3", "1/3", 0.2223]], "relaxed_in": "r²SCAN", "starting_structure": "a calculated one from the Open Quantum Materials Database"}, "ground_state": {"method": "r²SCAN", "program": "dft", "energy_above_hull_meV_per_atom": 0, "band_gap_eV": 0.0, "band_gap_with_spin_orbit_eV": 0.0, "magnetic_order": "none"}, "notes_on_the_results": {"notes": ["When HSE06 is made self-consistent with spin–orbit coupling, there is still no gap.", "The remaining notes are on the crystal's structure and ground state.", "Spin–orbit coupling takes the ground state's density of states at the Fermi level from 0.10 to 0.13 per eV per atom."]}, "run_times": {"this_property": ["HSE06 single point with band energies (6 atoms, 108 k-points, bands at 3 k-points): 21 s on 16 vCPUs (AMD EPYC).", "r²SCAN+SOC single point with band energies (6 atoms, 196 k-points, with a search for the band edges over many further k-points): 22 s on 16 vCPUs (Intel Xeon).", "HSE06+SOC single point with band energies (6 atoms, 108 k-points, bands at 2 k-points): 7.9 min on 16 vCPUs (Intel Xeon).", "Together these used 2.3 vCPU-hours."]}}